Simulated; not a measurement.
{"formula": "SrCdBiH", "space_group": "P4/nmm", "property": "band gap under pressure", "method": {"name": "r²SCAN, from cells of slightly less and more volume with the shape and atoms relaxed, at 0 K", "program": "dft", "known_error": "In our tests of r²SCAN on nine mostly stiff crystals without moments, the gap's dE/d ln V was on average 1.0 eV from the measured one and its dE/dP 7 meV per GPa, though a soft crystal's error per GPa can be many times that."}, "notes": ["The remaining notes are on the crystal's structure and ground state.", "The ground state's two gaps alone don't show whether spin–orbit coupling has inverted the bands.", "Without spin–orbit coupling, the gap in r²SCAN of a compound of Pb, Bi or Po can be far wider than the real one, as it is in PbTe and Bi₂Te₃.", "With spin–orbit coupling a gap in r²SCAN is usually too narrow, unless the bands are inverted, so it needn't be nearer the real one than the gap without."], "caution": "Some of these results are doubtful; see the notes after them.", "structure": {"origin_choice": 2, "cell": {"a": 4.575, "c": 9.288}, "sites": [["Sr", "2c", 0.25, 0.25, 0.3734], ["Cd", "2a", 0.75, 0.25, 0], ["Bi", "2c", 0.25, 0.25, 0.7904], ["H", "2b", 0.75, 0.25, 0.5]], "relaxed_in": "r²SCAN", "starting_structure": "a calculated one, made by putting other elements into a structure from the Materials Project or the Crystallography Open Database and relaxing it with the learned potential PET-OMat"}, "values": {"gap_slope_with_pressure_meV_per_GPa": 9.3, "gap_slope_with_log_volume_eV": -0.32, "least_direct_gap_slope_with_log_volume_eV": -0.32, "hydrostatic_bulk_modulus_GPa": 34.7}, "ground_state": {"method": "r²SCAN", "program": "dft", "energy_above_hull_meV_per_atom": 0, "band_gap_eV": 0.76, "band_gap_with_spin_orbit_eV": 0.19, "magnetic_order": "none"}, "notes_on_the_results": {"notes": ["With 2% less and more volume (steps of 0.02 in ln V), and the shape and atoms relaxed, the pressure changes by +0.73 and −0.66 GPa, which is a bulk modulus of 34.7 GPa. Each 1% of volume changes a by 0.20% and c by 0.60%.", "The r²SCAN gap changes by +5 meV when squeezed and by −8 meV when stretched, so dE/d ln V is −0.32 eV and dE/dP is 9.3 meV per GPa.", "The gap stays direct, so the least direct gap has nearly the same slope.", "A slope of under 1 eV in the volume is within the method's error, so even its sign is unsure.", "Spin–orbit coupling more than halves the gap in r²SCAN, so these values, which leave it out, may be far off."]}, "run_times": {"this_property": ["r²SCAN relaxation in a fixed cell, 5 runs (8 atoms, 192 k-points): from 8 s (1 step) to 13 s (4 steps) on 4 vCPUs (AMD EPYC), summing to 53 s.", "r²SCAN single point with band energies, 3 runs (8 atoms, 128 k-points): from 6 s (bands at 31 k-points) to 6 s (bands at 32 k-points) on 4 vCPUs (AMD EPYC), summing to 18 s.", "Together these used 4.7 vCPU-minutes."]}}